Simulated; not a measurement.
{"formula": "RaRuTeO6", "space_group": "P312", "property": "relaxed structure and formation energy", "method": {"name": "r²SCAN", "program": "dft", "known_error": "On oxides and halides in our tests, it missed measured formation enthalpies by 0.07 eV per atom and volumes by 1% on average."}, "notes": ["A learned potential took the relaxation's first steps, and DFT finished it. No distortion of lower symmetry was looked for, except any that an order of spins or orbitals brings, so the crystal may be unstable against one.", "The values with spin–orbit coupling rest on a further run, with no atom moved and the spins started along c. All the others leave it out.", "The hull is built from a list of measured and predicted phases of these elements, in the same method. Most of those were relaxed by a learned potential and then loosely by DFT, which in a few left the potential's cell as it was.", "In our tests the cohesive energies of 22 transition metals missed by 0.4 eV per atom on average, and a compound carries its elements' errors in proportion.", "The formation energy is relative to bcc Ra, hcp Ru, trigonal Te and O₂ molecules.", "Our list of phases has no other structure of this formula, so none was compared.", "Nearly all the compounds of Ra from which the hull is built are copies of like elements' compounds, so a missing competing phase is likelier than usual.", "Radium has no stable isotope, so this crystal is radioactive.", "Its gap is called direct or indirect in the zone of the magnetic cell, which is twice as large as the crystal's primitive cell and folds its bands.", "The magnetic orders were compared without spin–orbit coupling, which is strong on Ru, and can change which is lowest.", "r²SCAN can choose the wrong magnetic order, or give one to a crystal that really has none."], "caution": "Some of these results are doubtful; see the notes after them.", "structure": {"cell": {"a": 5.289, "c": 5.94}, "sites": [["Ra", "1a", 0, 0, 0], ["Ru", "1d", "1/3", "2/3", 0.5], ["Te", "1f", "2/3", "1/3", 0.5], ["O", "6l", 0.3936, 0.0064, 0.6866]], "relaxed_in": "r²SCAN", "before_relaxation": {"source": "a guess, made by putting other elements into another crystal's structure, with its cell estimated from like compounds, by learned potentials and a fit to DFT's volumes", "space_group": "P312", "cell": {"a": 5.312, "c": 5.801}, "sites": [["Ra", "1a", 0, 0, 0], ["Ru", "1d", "1/3", "2/3", 0.5], ["Te", "1f", "2/3", "1/3", 0.5], ["O", "6l", 0.3852, 0.0026, 0.6899]]}}, "values": {"formation_energy_eV_per_atom": -1.679, "energy_above_hull_meV_per_atom": 0, "cohesive_energy_eV_per_atom": 4.69, "band_gap_eV": 0.75, "gap_is_direct": false, "least_direct_gap_eV": 0.77, "density_g_per_cm3": 6.36, "volume_Å3_per_atom": 15.99, "magnetic_order": "antiferromagnetic", "kind_of_order_is_decided_in_this_method": true, "net_moment_μB_per_formula_unit": 0.0, "formation_energy_with_spin_orbit_eV_per_atom": -1.671, "band_gap_with_spin_orbit_eV": 0.7, "dimensions_of_bonding": 3, "is_polar": false, "nearest_neighbours_Å": {"Te–O": 1.95, "Ru–O": 2.0, "Ra–O": 2.78}, "neighbours": {"Ra": "6 O at 2.78 Å [RaO₆ octahedron, angles 80 to 101°; 6 more O at 3.72 Å]", "Ru": "6 O at 2.00 Å [RuO₆ octahedron, angles 78 to 100°]", "Te": "6 O at 1.95 Å [TeO₆ octahedron, angles 80 to 100°]", "O": "1 Te at 1.95 Å, 1 Ru at 2.00 Å (Te–O–Ru 101°) and 1 Ra at 2.78 Å"}, "lowest_mixture_of_other_formulas": [{"formula": "RaTeO4", "space_group": "Pbcn", "share_of_atoms": 0.667, "formation_energy_eV_per_atom": -1.898, "structure_is_by_analogy": true}, {"formula": "RuO2", "space_group": "P4_2/mnm", "share_of_atoms": 0.333, "formation_energy_eV_per_atom": -1.193, "structure_is_from": "the Materials Project"}], "energy_above_that_mixture_meV_per_atom": -16}, "notes_on_the_results": {"notes": ["Through its 6 O, Ra shares corners with 6 Ru and 6 Te. Through its 6 O, Ru shares edges with 3 Te, and corners with 6 Ra. Through its 6 O, Te shares edges with 3 Ru, and corners with 6 Ra.", "The relaxed crystal is itself among the listed phases, one built by analogy with a form of BaRuTeO₆.", "Without a U, the gap in r²SCAN of a compound with moments on an open d shell can be several times too narrow."]}, "run_times": {"relaxation_and_ground_state": ["The learned potential PET-MAD, first guess at the structure, which DFT may not use (9 atoms): 12 s on 4 vCPUs (AMD EPYC).", "r²SCAN single point, 9 runs: from 5 s (9 atoms, 96 k-points, light settings) to 79 s (9 atoms, 384 k-points, spin-polarised) on 4 vCPUs, summing to 4.6 min.", "r²SCAN single point, 2 runs (spin-polarised): 29 s (18 atoms, 196 k-points) and 38 s (36 atoms, 24 k-points, light settings) on 16 vCPUs (Intel Xeon).", "r²SCAN relaxation (9 atoms, 150 k-points, spin-polarised, 6 steps): 24 s on 16 vCPUs (AMD EPYC).", "r²SCAN single point with band energies, 3 runs (18 atoms, 196 k-points, spin-polarised): from 21 s (bands at 31 k-points) to 29 s (bands at 24 k-points) on 16 vCPUs, summing to 74 s.", "r²SCAN single point with band energies (18 atoms, 48 k-points, bands at 11 k-points, spin-polarised): 59 s on 4 vCPUs (Intel Xeon).", "r²SCAN+SOC single point with band energies (18 atoms, 48 k-points, bands at 11 k-points): 96 s on 16 vCPUs (Intel Xeon).", "Together these used 93 vCPU-minutes."]}}